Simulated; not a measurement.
{"what": "Modifying a surface, as before an etch: added F, on bare Rh(111)", "coverage": "6 F atoms in the cell, which is 8.0 per nm², or 1/2 for each (1×1) cell of the unreconstructed face", "series": "The coverage changes, through 1, 3, 4, 6, 9, 12 and 18 in the cell.", "method": "Plane-wave PAW DFT in our DFT code, with a smooth cutoff centred on 570 eV, a shifted 4×4 mesh, a dipole correction, and Gaussian smearing of 0.2 eV, extrapolated to zero. Slabs and gases were relaxed in r²SCAN+rVV10. RPBE and rev-vdW-DF2 are single points on the r²SCAN+rVV10 structures and lattice, and of those only rev-vdW-DF2 has dispersion. The cell keeps the untreated lattice, so a modified layer can be strained. Energies have no zero-point, thermal or spin–orbit terms, and none is a barrier. Each slab's energy had a search for lower electronic states, spin-polarised ones included. Each gas is the lowest of a few shapes, in each functional's own lowest spin, which needn't be the measured ground state.", "starting_surface": "Rh₆₀, over 74.6 Å². The slab was cut from the bulk crystal, with 5 atomic layers. The lowest 2 are held at the bulk's places.", "search": "Basin hopping with short anneals, on the learned potentials PET-MAD-XS and PET-MAD-S (1.6), which have no spin, tried 10,877 structures, with the added atoms on the surface, in its bonds and beneath it. The lowest structures at a lower coverage (repeated at other sites) and with other added elements were also tried here, first on a learned potential. The surface's own atoms could move, but none was added or lost. A structure didn't count if a molecule had come off, if two like added atoms had bonded, if one lay among the held atoms, or if it stood over 6 Å above the starting top. DFT calculated 18 of them and relaxed 10, with PET-MAD-S choosing the optimiser's steps. The lowest in this cell needn't be the real surface's form, nor one that it can reach.", "known_errors": "This kind's check against measurements passed for structures, and missed for energies and levels. In r²SCAN+rVV10, 25 bond lengths of adatoms on metals, Si and Ge were off by a mean 1.3% (0.03 Å), and the commonest site was right in all 30 layers, though for I on Ni(100) the lowest structure was a rebuilt one, and not the measured overlayer. It overbound H, O, Cl and I on metals by a mean 12% of the bond to the free atom (0.41 eV in 14 cases, against a mark of 8%), and by 28% in the four with a halogen. On those 14, rev-vdW-DF2 erred by 12% and RPBE by 5%. They take the lowest calculated coverage, which can be below the measured one. In r²SCAN+rVV10, eight changes of a work function, ionisation energy or electron affinity were off by a mean 38% (0.51 eV, against a mark of 25%), and 11 of 12 measured signs were right. The largest error was 87% (2.6 eV), for O on diamond, where the search found a rebuilt layer that the real surface needn't have. Against nine measured enthalpies of reactions among main-group gases, the bare electronic energies were off by a mean 2% (0.16 eV) in r²SCAN+rVV10, 8% in RPBE, 5% in rev-vdW-DF2 and 2% in HSE06. Against four of tungsten's fluorides, which also lack spin–orbit coupling, r²SCAN+rVV10 overbound by a mean 7% (0.9 eV). Removal energies haven't been checked against measurements, and aren't etch rates. They can jump by several eV between coverages, with how well the hole heals. Of about 1,600 whose remaining atoms another calculation also reached, a fifth were over 10% lower with the rest in its lowest known form. RPBE's removal energies can be far below the others'. In one test each on Si, TiN and HfO₂, relaxing the slabs in RPBE at its own volume raised them by 1, 5 and 19% (up to 0.65 eV), which closed under a fifth of that difference. A second search, twice as hard and from another seed, ended over 0.05 eV a cell above or below the first in 3 of 78 plain overlayers, and in 33 of 76 rebuilt layers. Those 33 differed by a median 3% of the mean reaction energy (0.04 eV), and four by over 10%. On the same structures and one k-point, VASP differed from our DFT code by a mean 0.7% in both 173 reaction energies (0.01 eV) and 100 removal energies (0.03 eV).", "doubts": ["Some of these results are doubtful; see the notes after them."], "lowest_structure_in_r²SCAN+rVV10": "The added atoms lie on the surface, and break none of its back bonds.", "reaction_energies_eV (negative is downhill)": [{"reaction": "1/2 F₂(g) → F(surface)", "mean_from_the_starting_surface": {"r²SCAN+rVV10": -2.72, "RPBE": -2.1, "rev-vdW-DF2": -2.47}, "methods_on_its_sign": "they agree", "mean_from_4_to_6_in_the_cell": {"r²SCAN+rVV10": -2.54, "RPBE": -1.98, "rev-vdW-DF2": -2.34}}, {"reaction": "F(g) → F(surface)", "mean_from_the_starting_surface": {"r²SCAN+rVV10": -3.58, "RPBE": -3.08, "rev-vdW-DF2": -3.64}, "methods_on_its_sign": "they agree"}, {"reaction": "HF(g) → F(surface) + 1/2 H₂(g)", "mean_from_the_starting_surface": {"r²SCAN+rVV10": 0.09, "RPBE": 0.59, "rev-vdW-DF2": 0.24}, "methods_on_its_sign": "they agree"}], "taking_off_an_atom": {"about": "The energy to take one atom of the surface into the gas, alone or with ligands from within 5 Å. PET-MAD-S ranked up to 12 unlike atoms that have enough within that reach, mostly with only their own and the nearest others, and DFT relaxed what the easiest of those left behind. That had no further search, so each value is an upper bound on its reaction's energy in this cell. A lone atom was taken from a modified site. Bonds and moves are net changes, since a like atom can drop into the hole. Only these products were tried.", "from_this_surface": [{"leaves_as": "RhF(g)", "its_unpaired_electrons_in_r²SCAN+rVV10": 2, "energy_eV": {"r²SCAN+rVV10": 5.19, "RPBE": 3.73, "rev-vdW-DF2": 5.23}, "methods_on_the_sign": "they agree", "bonds_cut": {"Rh–Rh": 9, "Rh–F": 4}, "its_ligands": "It had 1 of its 1 ligand, but by the net change it left 1 of those behind, and took 1 from other atoms.", "atoms_tried": 7, "largest_move_of_the_rest_Å": 0.31, "doubts": ["Some of these results are doubtful; see the notes after them."], "notes_on_the_results": {"doubts": ["It's magnetic in r²SCAN+rVV10 (6.3 μB over all atoms) but hardly or not at all in RPBE, so that may be r²SCAN's known excess of magnetism."]}}, {"leaves_as": "RhF₃(g)", "its_unpaired_electrons_in_r²SCAN+rVV10": 2, "energy_eV": {"r²SCAN+rVV10": 5.12, "RPBE": 2.87, "rev-vdW-DF2": 4.72}, "methods_on_the_sign": "they agree", "bonds_cut": {"Rh–Rh": 9, "Rh–F": 8}, "net_bonds_gained_by_the_rest": {"Rh–F": 2}, "its_ligands": "It had 1 of its 3 ligands, but by the net change it left 1 of those behind, and took 3 from other atoms.", "atoms_tried": 7, "largest_move_of_the_rest_Å": 1.71, "doubts": ["Some of these results are doubtful; see the notes after them."], "with_the_rest_in_its_lowest_known_form": {"about": "Another calculation reached a lower structure of the remaining atoms, by taking Rh off the surface with added F (3 in the cell). Getting there from this one may take several hops, which weren't calculated.", "energy_eV": {"r²SCAN+rVV10": 4.95, "RPBE": 2.71, "rev-vdW-DF2": 4.57}, "doubts": ["Some of these results are doubtful; see the notes after them."], "notes_on_the_results": {"doubts": ["It's magnetic in r²SCAN+rVV10 (7.0 μB over all atoms) but hardly or not at all in RPBE, so that may be r²SCAN's known excess of magnetism."]}}, "notes_on_the_results": {"doubts": ["It's magnetic in r²SCAN+rVV10 (6.5 μB over all atoms) but hardly or not at all in RPBE, so that may be r²SCAN's known excess of magnetism."]}}], "from_the_starting_surface": [{"leaves_as": "Rh(g)", "its_unpaired_electrons_in_r²SCAN+rVV10": 3, "energy_eV": {"r²SCAN+rVV10": 7.18, "RPBE": 6.11, "rev-vdW-DF2": 7.41}, "methods_on_the_sign": "they agree", "bonds_cut": {"Rh–Rh": 9}, "atoms_tried": 1, "largest_move_of_the_rest_Å": 0.04, "doubts": ["Some of these results are doubtful; see the notes after them."], "notes_on_the_results": {"doubts": ["It's magnetic in r²SCAN+rVV10 (10.7 μB over all atoms) but hardly or not at all in RPBE, so that may be r²SCAN's known excess of magnetism.", "In r²SCAN+rVV10 the program warned of: unconfirmed state.", "In RPBE the program warned of: unconfirmed state.", "In rev-vdW-DF2 the program warned of: unconfirmed state."]}}]}, "the_modified_layer": {"about": "All in r²SCAN+rVV10, as means over each group. For the surface's own atoms, two numbers are the values before and after the modification. Bonds are judged by distance. A back bond joins two of the starting surface's atoms, other than H and terminal groups, and counts as broken once it's 25% longer or another atom has gone into it. ICOHP (more negative for a stronger covalent bond, and not a bond energy) and the bond order ICOBI come from our DFT code's own, still provisional projection, and compare only between bonds of the same elements. Bader's charges are left out where their basins are in doubt. Löwdin's depend on the projection, and show only trends.", "added_atoms": [{"atoms": "3 F, bonded to 3 Rh, in an fcc hollow", "height_over_those_Å": 1.61, "Bader_charge_e": -0.59, "Löwdin_charge_e": -0.5, "F–Rh": {"length_Å": 2.244, "range_Å": [2.08, 2.5], "ICOHP_eV": -1.37, "ICOBI": 0.17}}, {"atoms": "2 F, bonded to 2 Rh", "height_over_those_Å": 1.62, "Bader_charge_e": -0.59, "Löwdin_charge_e": -0.5, "F–Rh": {"length_Å": 2.105, "ICOHP_eV": -1.89, "ICOBI": 0.23}}, {"atoms": "1 F, bonded to 1 Rh", "height_over_those_Å": 1.9, "Bader_charge_e": -0.56, "Löwdin_charge_e": -0.48, "F–Rh": {"length_Å": 1.907, "ICOHP_eV": -3.55, "ICOBI": 0.43}}], "lowest_and_highest_added_atom_over_the_starting_top_Å": [1.57, 1.91], "mean_distance_to_the_nearest_like_added_atom_Å": {"F": 2.97}, "the_surface's_atoms": [{"atoms": "11 Rh, bonded to 1 F of the added atoms", "rise_Å": 0.01, "Bader_charge_e": [-0.05, 0.26], "change_of_Löwdin_charge_e": 0.26, "size_of_the_Hirshfeld_moment_μB": [0.26, 0.02], "back_bonds_an_atom": {"before": 9.0, "kept": 9.0}, "kept_back_bonds": {"to": "Rh", "length_Å": [2.668, 2.666], "ICOHP_eV": [-1.27, -1.18], "ICOBI": [0.255, 0.233]}}, {"atoms": "1 Rh, bonded to 3 F of the added atoms", "rise_Å": -0.08, "Bader_charge_e": [-0.05, 0.29], "change_of_Löwdin_charge_e": 0.27, "size_of_the_Hirshfeld_moment_μB": [0.26, 0.08], "back_bonds_an_atom": {"before": 9.0, "kept": 9.0}, "kept_back_bonds": {"to": "Rh", "length_Å": [2.668, 2.659], "ICOHP_eV": [-1.27, -1.15], "ICOBI": [0.255, 0.224]}}], "broken_back_bonds_in_the_cell": 0, "the_cell's_net_and_summed_absolute_moments_μB": {"before": [8.81, 10.3], "after": [3.7, 5.8], "note": "4.7 of that last sum lies on the held atoms at the slab's back, and not in the modified layer."}}, "levels_eV": {"work_function_before_and_after": {"r²SCAN+rVV10": [5.24, 7.23], "RPBE": [4.99, 6.81], "rev-vdW-DF2": [5.44, 7.2]}, "its_change": {"r²SCAN+rVV10": 1.99, "RPBE": 1.82, "rev-vdW-DF2": 1.76}}, "other_structures": {"others_that_r²SCAN+rVV10_relaxed_to_within_0.01_to_0.2_eV_a_cell": 5, "some_with_other_sites_or_bonds (which needn't be the next lowest)": [{"r²SCAN+rVV10_energy_above_this_one_eV_a_cell": 0.01, "added_atoms": "3 F bonded to 2 Rh; 3 F bonded to 3 Rh, in an fcc hollow. Broken bonds of the surface's own: 0."}, {"r²SCAN+rVV10_energy_above_this_one_eV_a_cell": 0.05, "added_atoms": "4 F bonded to 2 Rh; 2 F bonded to 3 Rh, in an fcc hollow. Broken bonds of the surface's own: 0."}, {"r²SCAN+rVV10_energy_above_this_one_eV_a_cell": 0.12, "added_atoms": "6 F bonded to 3 Rh, in an fcc hollow. Broken bonds of the surface's own: 0."}]}, "structure": {"about": "Relaxed in r²SCAN+rVV10, in Cartesian Å, and without its 36 deepest atoms.", "cell": [[9.279, 0.0, 0.0], [-4.639, 8.036, 0.0], [0.0, 0.0, 28.0]], "added": ["F 3.68 6.70 12.61", "F 7.25 1.84 12.34", "F 2.61 3.52 12.34", "F -2.59 6.70 12.27", "F 4.74 0.31 12.27", "F 0.10 5.05 12.27"], "others": ["Rh -0.77 1.37 10.73", "Rh 3.87 3.98 10.73", "Rh 1.58 2.64 10.72", "Rh 6.22 2.72 10.72", "Rh 6.15 5.36 10.72", "Rh -3.13 8.03 10.71", "Rh 3.84 6.70 10.71", "Rh -0.75 4.01 10.68", "Rh 3.89 1.34 10.68", "Rh 1.54 8.03 10.67", "Rh 1.54 5.36 10.67", "Rh -0.79 6.70 10.62", "Rh 0.77 1.33 8.64", "Rh 5.41 4.02 8.64", "Rh 3.08 5.35 8.58", "Rh 7.72 0.01 8.58", "Rh 3.11 2.65 8.56", "Rh -1.53 2.71 8.56", "Rh 0.77 6.70 8.55", "Rh 5.38 6.70 8.54", "Rh -1.56 5.36 8.53", "Rh -1.56 8.03 8.53", "Rh 0.78 4.00 8.51", "Rh 5.42 1.36 8.51"]}, "notes_on_the_results": {"doubts": ["It's magnetic in r²SCAN+rVV10 (5.8 μB over all atoms) but hardly or not at all in RPBE, so that may be r²SCAN's known excess of magnetism.", "Of the starting surface: It's magnetic in r²SCAN+rVV10 (10.3 μB over all atoms) but hardly or not at all in RPBE, so that may be r²SCAN's known excess of magnetism."]}, "run_times": ["r²SCAN+rVV10 relaxation of the starting surface in our DFT code, with other functionals' single points (60 atoms): 2,460 s on 16 vCPUs (AMD EPYC).", "r²SCAN+rVV10 relaxations of a gas in our DFT code, with other functionals' single points, 7 runs (1 to 4 atoms): 29 to 2,382 s each on 8 vCPUs (AMD EPYC).", "relaxations with the treatment undone, on the learned potential PET-MAD-S (1.6): 22 s on 32 vCPUs (AMD EPYC).", "r²SCAN+rVV10 relaxations of the surfaces that products leave behind, in our DFT code, with other functionals' single points, 3 runs (59 to 64 atoms): 1,596 to 3,549 s each on 32 vCPUs (AMD EPYC, AMD EPYC 9755).", "basin hopping on the learned potentials PET-MAD-XS and PET-MAD-S (1.6), 2 runs (66 atoms): 691 to 1,293 s each on 16 vCPUs (AMD EPYC, Intel Xeon).", "r²SCAN+rVV10 relaxations of a coverage's candidates in our DFT code, with other functionals' single points, 3 runs (66 atoms): 2,800 to 11,059 s each on 32 vCPUs (AMD EPYC, AMD EPYC 9755).", "relaxations with a learned potential, and not DFT, 2 runs (66 atoms): 1 to 3 s each on one shared H100."]}